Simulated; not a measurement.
{"formula": "Na2LiBiMg2O6", "space_group": "C2/m", "property": "relaxed structure and formation energy", "method": {"name": "r²SCAN", "program": "dft", "known_error": "On oxides and halides in our tests, it missed measured formation enthalpies by 0.07 eV per atom and volumes by 1% on average. Its competing phases and elements may have used any of our builds. Put on one zero, their energies agreed within 0.13 meV per atom in nine of ten, but about one magnetic run in fifty ended in another state."}, "notes": ["A learned potential took the relaxation's first steps, and DFT finished it. No distortion of lower symmetry was looked for, except any that an order of spins or orbitals brings, so the crystal may be unstable against one.", "The values with spin–orbit coupling rest on a further run, with no atom moved. All the others leave it out. In our tests on four compounds of Pb, formation energies lay 0.12 eV per atom below measured enthalpies on average without the coupling, and 0.03 below with it.", "The hull is built from a list of measured and predicted phases of these elements, in the same method. Most of those were relaxed by a learned potential and then loosely by DFT, which in a few left the potential's cell as it was.", "Without spin–orbit coupling, which lowers free atoms of Tl, Pb, Bi and Po, the cohesive energy is too high.", "A label such as O1 counts that element's sites, in the structure's order.", "Our list of phases has no other structure of this formula, so none was compared.", "The gap in r²SCAN is typically 20 to 30% too narrow, by our tests."], "structure": {"cell": {"a": 5.382, "b": 9.364, "c": 5.577, "beta": 109.24}, "sites": [["Na", "4g", 0, 0.3278, 0], ["Li", "2a", 0, 0, 0], ["Bi", "2d", 0, 0.5, 0.5], ["Mg", "4h", 0, 0.1648, 0.5], ["O", "4i", 0.2397, 0, 0.7154], ["O", "8j", 0.2431, 0.3375, 0.7155]], "relaxed_in": "r²SCAN", "before_relaxation": {"source": "a calculated one from the Open Quantum Materials Database", "space_group": "C2/m", "cell": {"a": 5.368, "b": 9.374, "c": 5.504, "beta": 109.01}, "sites": [["Na", "4g", 0, 0.3276, 0], ["Li", "2a", 0, 0, 0], ["Bi", "2d", 0, 0.5, 0.5], ["Mg", "4h", 0, 0.1648, 0.5], ["O", "4i", 0.2355, 0, 0.7206], ["O", "8j", 0.2446, 0.3369, 0.7179]]}}, "values": {"formation_energy_eV_per_atom": -2.039, "energy_above_hull_meV_per_atom": 13, "cohesive_energy_eV_per_atom": 4.25, "band_gap_eV": 2.7, "gap_is_direct": false, "least_direct_gap_eV": 2.81, "density_g_per_cm3": 5.09, "volume_Å3_per_atom": 11.06, "magnetic_order": "none", "formation_energy_with_spin_orbit_eV_per_atom": -2.002, "band_gap_with_spin_orbit_eV": 2.73, "least_direct_gap_with_spin_orbit_eV": 2.84, "dimensions_of_bonding": 3, "is_polar": false, "nearest_neighbours_Å": {"Bi–O": 2.11, "Mg–O": 2.11, "Li–O": 2.3, "Na–O": 2.32}, "neighbours": {"Na": "6 O (2 at 2.32 and 4 at 2.37 Å) [NaO₆ octahedron, angles 82 to 98°]", "Li": "6 O (4 at 2.30 and 2 at 2.35 Å) [LiO₆ octahedron, angles 83 to 97°]", "Bi": "6 O (4 at 2.11 and 2 at 2.12 Å) [BiO₆ octahedron, angles 85 to 95°]", "Mg": "6 O (4 at 2.11 and 2 at 2.18 Å) [MgO₆ octahedron, angles 84 to 95°]", "O1": "2 Mg at 2.11 Å, 1 Bi at 2.12 Å, 1 Li at 2.35 Å and 2 Na at 2.37 Å", "O2": "1 Bi at 2.11 Å, 2 Mg at 2.11 and 2.18 Å, 1 Li at 2.30 Å and 2 Na at 2.32 and 2.37 Å"}, "shortest_distances_of_other_pairs_Å": {"Na–Na": 3.06, "Na–Li": 3.07, "Mg–Mg": 3.09, "Bi–Mg": 3.1, "Li–Bi": 3.17, "Na–Mg": 3.17, "Li–Mg": 3.19, "Na–Bi": 3.22}, "lowest_mixture_of_other_formulas": [{"formula": "Na3BiMg2O6", "space_group": "C2/m", "share_of_atoms": 0.667, "formation_energy_eV_per_atom": -2.024, "structure_is_from": "OQMD"}, {"formula": "Li3BiO4", "space_group": "P4_2/mnm", "share_of_atoms": 0.222, "formation_energy_eV_per_atom": -1.675, "structure_is_from": "the Materials Project"}, {"formula": "MgO", "space_group": "Fm-3m", "share_of_atoms": 0.111, "formation_energy_eV_per_atom": -2.973, "structure_is_from": "the Materials Project"}], "energy_above_that_mixture_meV_per_atom": 13}, "notes_on_the_results": {"notes": ["Through its 6 O, Na shares edges with 3 Na, 3 Li, 2 Bi and 4 Mg, and corners with 2 Bi and 4 Mg. Through its 6 O, Li shares edges with 6 Na, 2 Bi and 4 Mg, and corners with 2 Bi and 4 Mg. Through its 6 O, Bi shares edges with 4 Na, 2 Li and 6 Mg, and corners with 4 Na and 2 Li. Through its 6 O, Mg shares edges with 4 Na, 2 Li, 3 Bi and 3 Mg, and corners with 4 Na and 2 Li.", "The formation energy is relative to bcc Na, bcc Li, rhombohedral Bi, hcp Mg and O₂ molecules.", "No moments survive from a start with parallel spins.", "The band gap is indirect, from the zone-boundary point k = (0, 1, 0) to Γ. The least direct gap lies at Γ. Here k is in the reciprocal axes of the conventional cell."]}, "run_times": {"relaxation_and_ground_state": ["The learned potential PET-MAD, first guess at the structure, which DFT may not use (12 atoms): 7 s on 4 vCPUs (AMD EPYC).", "r²SCAN single point, 3 runs (12 atoms): from 9 s (45 k-points) to 28 s (288 k-points) on 4 vCPUs (Intel Xeon), summing to 47 s.", "r²SCAN relaxation (12 atoms, 80 k-points, 5 steps): 12 s on 4 vCPUs (Intel Xeon).", "r²SCAN single point with band energies (12 atoms, 80 k-points, bands at 150 k-points): 9 s on 16 vCPUs (Intel Xeon).", "r²SCAN single point with band energies (12 atoms, 80 k-points, bands at 10 k-points): 10 s on 4 vCPUs (Intel Xeon).", "r²SCAN+SOC single point with band energies (12 atoms, 45 k-points, bands at 12 k-points): 10 s on 16 vCPUs (Intel Xeon).", "Together these used 10 vCPU-minutes."]}}